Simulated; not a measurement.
{"series": "Ions by the loss of X from P(NiPr2)X2, in the gas", "what_changes": "the ligand X", "about": "These values are gathered from the members' own records, and the series may have further members that aren't given here. A pair of members is compared in the methods that have both. The methods disagree on it if two put it in opposite orders, each by more than any stated margin, and it's otherwise too close to tell if one is within that margin. Signs are counted likewise. A percentage is null where the mean size is within the margin. Agreement between methods doesn't show that they're right.", "quantities": [{"quantity": "the threshold at 0 K of dissociative attachment, with the electron on what is lost, in eV", "methods_and_checks": ["A threshold is the least energy that an electron has to bring for the parts at rest, with no barrier or resonance calculated, and a negative one means that the step gives out energy. Single points in PySCF, in a triple-zeta basis with diffuse functions (quadruple zeta for CCSD(T)), on ωB97X-D3(BJ) structures, with a shared spin–orbit shift and, unless the value is vertical, zero-point energy. A member may never have been made. Each ion has the lowest form that any start reached. Other isomers weren't searched for, and may lie lower. Thresholds of attachment aren't checked against measurements."], "members": [{"member": "e⁻ + PH2(NiPr2) → PH(NiPr2) + H⁻ (X = H)", "ωB97M-V": 2.32, "PBE0-D3(BJ)": 2.36, "r²SCAN-D4": 2.24, "B2GP-PLYP-D3(BJ)": 2.47, "CCSD(T)": 2.35}, {"member": "e⁻ + PMe2(NiPr2) → PMe(NiPr2) + CH3⁻ (X = Me)", "ωB97M-V": 3.0, "PBE0-D3(BJ)": 2.99, "r²SCAN-D4": 2.84, "B2GP-PLYP-D3(BJ)": 2.96}, {"member": "e⁻ + PCl2(NiPr2) → PCl(NiPr2) + Cl⁻ (X = Cl)", "ωB97M-V": 0.0, "PBE0-D3(BJ)": -0.03, "r²SCAN-D4": -0.12, "B2GP-PLYP-D3(BJ)": -0.06}], "agreement": {"margin": 0.05, "all methods": {"on_each_member's_sign": {"agree": 2, "disagree": 0, "too_close_to_tell": 1}, "on_each_pair's_order": {"agree": 3, "disagree": 0}}, "PBE0-D3(BJ) against ωB97M-V": {"on_each_member's_sign": {"agree": 2, "disagree": 0, "too_close_to_tell": 1}, "on_each_pair's_order": {"agree": 3, "disagree": 0}, "mean_difference": 0.0, "mean_absolute_difference_as_percent_of_the_mean_size": 1.5, "mean_absolute_difference_in_changes_between_members_as_percent_of_their_mean_size": 2.3}, "r²SCAN-D4 against ωB97M-V": {"on_each_member's_sign": {"agree": 2, "disagree": 0, "too_close_to_tell": 1}, "on_each_pair's_order": {"agree": 3, "disagree": 0}, "mean_difference": -0.12, "mean_absolute_difference_as_percent_of_the_mean_size": 6.8, "mean_absolute_difference_in_changes_between_members_as_percent_of_their_mean_size": 2.7}, "B2GP-PLYP-D3(BJ) against ωB97M-V": {"on_each_member's_sign": {"agree": 2, "disagree": 0, "too_close_to_tell": 1}, "on_each_pair's_order": {"agree": 3, "disagree": 0}, "mean_difference": 0.0167, "mean_absolute_difference_as_percent_of_the_mean_size": 4.7, "mean_absolute_difference_in_changes_between_members_as_percent_of_their_mean_size": 7.0}}}, {"quantity": "the threshold at 0 K of dissociative ionisation, in eV", "methods_and_checks": ["A threshold is the least energy that an electron has to bring for the parts at rest, with no barrier or resonance calculated, and a negative one means that the step gives out energy. Single points in PySCF, in a triple-zeta basis with diffuse functions (quadruple zeta for CCSD(T)), on ωB97X-D3(BJ) structures, with a shared spin–orbit shift and, unless the value is vertical, zero-point energy. A member may never have been made. Each ion has the lowest form that any start reached. Other isomers weren't searched for, and may lie lower. The check that follows covers only the members that are marked as within it. On 16 measured thresholds of dissociative ionisation (of halomethanes, three hydrides and three carbonyls), ωB97M-V is off by a mean of 0.25 eV (2.1%), which passes the limit of 3% that was set beforehand, as do its trends."], "members": [{"member": "e⁻ + PH2(NiPr2) → PH(NiPr2)⁺ + H + 2 e⁻ (X = H)", "ωB97M-V": 9.39, "PBE0-D3(BJ)": 9.39, "r²SCAN-D4": 9.36, "B2GP-PLYP-D3(BJ)": 9.26, "CCSD(T)": 9.36}, {"member": "e⁻ + PMe2(NiPr2) → PMe(NiPr2)⁺ + CH3 + 2 e⁻ (X = Me)", "ωB97M-V": 8.89, "PBE0-D3(BJ)": 8.89, "r²SCAN-D4": 8.67, "B2GP-PLYP-D3(BJ)": 8.74}, {"member": "e⁻ + PCl2(NiPr2) → PCl(NiPr2)⁺ + Cl + 2 e⁻ (X = Cl)", "ωB97M-V": 9.88, "PBE0-D3(BJ)": 9.9, "r²SCAN-D4": 9.85, "B2GP-PLYP-D3(BJ)": 9.72}], "agreement": {"margin": 0.05, "all methods": {"on_each_member's_sign": {"agree": 3, "disagree": 0}, "on_each_pair's_order": {"agree": 3, "disagree": 0}}, "PBE0-D3(BJ) against ωB97M-V": {"on_each_member's_sign": {"agree": 3, "disagree": 0}, "on_each_pair's_order": {"agree": 3, "disagree": 0}, "mean_difference": 0.00667, "mean_absolute_difference_as_percent_of_the_mean_size": 0.1, "mean_absolute_difference_in_changes_between_members_as_percent_of_their_mean_size": 2.0}, "r²SCAN-D4 against ωB97M-V": {"on_each_member's_sign": {"agree": 3, "disagree": 0}, "on_each_pair's_order": {"agree": 3, "disagree": 0}, "mean_difference": -0.0933, "mean_absolute_difference_as_percent_of_the_mean_size": 1.0, "mean_absolute_difference_in_changes_between_members_as_percent_of_their_mean_size": 19.2}, "B2GP-PLYP-D3(BJ) against ωB97M-V": {"on_each_member's_sign": {"agree": 3, "disagree": 0}, "on_each_pair's_order": {"agree": 3, "disagree": 0}, "mean_difference": -0.147, "mean_absolute_difference_as_percent_of_the_mean_size": 1.6, "mean_absolute_difference_in_changes_between_members_as_percent_of_their_mean_size": 3.0}}}, {"quantity": "the threshold at 0 K of dissociative attachment, with the electron on what remains, in eV", "methods_and_checks": ["A threshold is the least energy that an electron has to bring for the parts at rest, with no barrier or resonance calculated, and a negative one means that the step gives out energy. Single points in PySCF, in a triple-zeta basis with diffuse functions (quadruple zeta for CCSD(T)), on ωB97X-D3(BJ) structures, with a shared spin–orbit shift and, unless the value is vertical, zero-point energy. A member may never have been made. Each ion has the lowest form that any start reached. Other isomers weren't searched for, and may lie lower. Thresholds of attachment aren't checked against measurements."], "members": [{"member": "e⁻ + PH2(NiPr2) → PH(NiPr2)⁻ + H (X = H)", "ωB97M-V": 2.39, "PBE0-D3(BJ)": 2.35, "r²SCAN-D4": 2.33, "B2GP-PLYP-D3(BJ)": 2.39, "CCSD(T)": 2.34}, {"member": "e⁻ + PMe2(NiPr2) → PMe(NiPr2)⁻ + CH3 (X = Me)", "ωB97M-V": 2.43, "PBE0-D3(BJ)": 2.39, "r²SCAN-D4": 2.19, "B2GP-PLYP-D3(BJ)": 2.37}, {"member": "e⁻ + PCl2(NiPr2) → PCl(NiPr2)⁻ + Cl (X = Cl)", "ωB97M-V": 2.24, "PBE0-D3(BJ)": 2.29, "r²SCAN-D4": 2.27, "B2GP-PLYP-D3(BJ)": 2.2}], "agreement": {"margin": 0.05, "all methods": {"on_each_member's_sign": {"agree": 3, "disagree": 0}, "on_each_pair's_order": {"agree": 1, "disagree": 1, "too_close_to_tell": 1}}, "PBE0-D3(BJ) against ωB97M-V": {"on_each_member's_sign": {"agree": 3, "disagree": 0}, "on_each_pair's_order": {"agree": 2, "disagree": 0, "too_close_to_tell": 1}, "mean_difference": -0.01, "mean_absolute_difference_as_percent_of_the_mean_size": 1.8, "mean_absolute_difference_in_changes_between_members_as_percent_of_their_mean_size": 47.4}, "r²SCAN-D4 against ωB97M-V": {"on_each_member's_sign": {"agree": 3, "disagree": 0}, "on_each_pair's_order": {"agree": 1, "disagree": 1, "too_close_to_tell": 1}, "mean_difference": -0.09, "mean_absolute_difference_as_percent_of_the_mean_size": 4.7, "mean_absolute_difference_in_changes_between_members_as_percent_of_their_mean_size": 142.1}, "B2GP-PLYP-D3(BJ) against ωB97M-V": {"on_each_member's_sign": {"agree": 3, "disagree": 0}, "on_each_pair's_order": {"agree": 2, "disagree": 0, "too_close_to_tell": 1}, "mean_difference": -0.0333, "mean_absolute_difference_as_percent_of_the_mean_size": 1.4, "mean_absolute_difference_in_changes_between_members_as_percent_of_their_mean_size": 31.6}}}]}